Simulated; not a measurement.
{"formula": "LaInO3", "space_group": "Pnma", "property": "relaxed structure and ground state", "method": {"name": "revPBE+D3", "program": "dft", "in_general": "The crystal is relaxed with density functional theory in a plane-wave PAW code, using revPBE+D3, with spin. That is revPBE, a GGA functional, with the D3(BJ) correction for dispersion forces. DFT starts from a learned potential's guess (PET-MAD or PET-OMat) where that lies near the starting structure, and from the starting structure too where the guess goes far. A few collinear magnetic orders are tried wherever a moment survives, and the relaxation keeps the starting symmetry unless such an order lowers it. All this is at 0 K, for perfectly ordered crystals, without zero-point energy, spin–orbit coupling or a Hubbard U."}, "structure": {"cell": {"a": 5.979, "b": 8.278, "c": 5.739}, "sites": [["La", "4c", 0.0557, 0.25, 0.4835], ["In", "4a", 0, 0, 0], ["O", "4c", 0.4517, 0.25, 0.6185], ["O", "8d", 0.1963, 0.5621, 0.6933]], "relaxed_in": "revPBE+D3", "starting_structure": "a measured one from the Crystallography Open Database", "before_relaxation": {"space_group": "Pnma", "cell": {"a": 5.94, "b": 8.216, "c": 5.723}, "sites": [["La", "4c", 0.0551, 0.25, 0.4831], ["In", "4a", 0, 0, 0], ["O", "4c", 0.471, 0.25, 0.615], ["O", "8d", 0.209, 0.5623, 0.692]]}}, "values": {"volume_Å3_per_atom": 14.2, "density_g_per_cm3": 7.06, "formation_energy_eV_per_atom": -2.51, "band_gap_eV": 2.91, "least_direct_gap_eV": 2.91, "magnetic_order": "none"}, "measured": ["Measured at 295 K: a = 5.940 Å, b = 8.216 Å and c = 5.723 Å (Park et al., Acta Crystallographica C, 2003; COD 2013696). The relaxed volume is 1.7% larger. In the measured cell, the relaxed fractional coordinates put every atom within 0.12 Å of its measured place."], "notes_on_the_results": {"notes": ["Relaxed LaInO₃: space group Pnma, 20 atoms in the primitive cell, 14.20 Å³ per atom, 7.06 g/cm³", "Neighbours: La has 8 O at 2.37 to 2.97 Å [1 more O at 3.51 Å]. In has 6 O (2 at 2.18, 2 at 2.19 and 2 at 2.20 Å) [InO₆ octahedron]. O1 has 2 In at 2.20 Å and 2 La at 2.37 and 2.49 Å. O2 has 2 In at 2.18 and 2.19 Å and 3 La (1 at 2.39, 1 at 2.72 and 1 at 2.97 Å). The shortest La–In distance is 3.37 Å.", "Formation energy: −2.510 eV per atom, from double hcp La (space group P6_3/mmc), fcc In (space group Fm-3m, not its usual form) and O₂ molecules.", "Magnetism: no moments survive from a start with parallel spins.", "Band gap (revPBE+D3): 2.91 eV, direct, at Γ."]}, "run_times": {"this_calculation": ["revPBE+D3 single point, 2 runs (20 atoms): 13 s (36 k-points, spin-polarised) and 14 s (150 k-points) on 4 vCPUs (AMD EPYC).", "revPBE+D3 relaxation (20 atoms, 36 k-points, 6 steps): 12 s on 4 vCPUs (AMD EPYC).", "revPBE+D3 single point with band energies (20 atoms, 36 k-points, bands at 72 k-points): 9 s on 16 vCPUs (AMD EPYC).", "revPBE+D3 single point with band energies (20 atoms, 36 k-points, bands at 4 k-points): 13 s on 4 vCPUs (Intel Xeon).", "s-dftd3, D3 dispersion energies at several volumes (20 atoms): 1 s on 4 vCPUs (Intel Xeon).", "Together these used 5.9 vCPU-minutes."]}}